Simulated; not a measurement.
{"formula": "Cs2K5O2Cl3", "space_group": "I4/mmm", "property": "effective masses", "method": {"name": "r²SCAN+rVV10 without spin–orbit coupling or phonons, as the bare bands' conductivity masses, averaged over each edge's carriers at 300 K", "program": "The DFT code and BoltzTraP2 26.3.1", "known_error": "In our tests against HSE06 with spin–orbit coupling, r²SCAN's mean masses were 8% off for the electrons of 12 semiconductors and 13% off for the holes of nine, which were mostly too light."}, "notes": ["A carrier's mass is the harmonic mean over directions.", "The distance to the next band is the least at one k-point, among the states within 0.1 eV of the edge.", "The remaining notes are on the crystal's structure and ground state.", "The gap in r²SCAN+rVV10 is typically 20 to 30% too narrow, by our tests."], "structure": {"cell": {"a": 5.119, "c": 27.09}, "sites": [["Cs", "4e", 0, 0, 0.1941], ["K", "2a", 0, 0, 0], ["K", "8g", 0, 0.5, 0.0921], ["O", "4e", 0, 0, 0.0951], ["Cl", "2b", 0, 0, 0.5], ["Cl", "4e", 0, 0, 0.3299]], "relaxed_in": "r²SCAN+rVV10", "starting_structure": "a calculated one from the Alexandria database"}, "values": {"electron_mass_mₑ": 0.46, "electron_masses_by_direction_mₑ": {"in the ab plane": 0.44, "along c": 0.51}, "electron_density_of_states_mass_mₑ": 0.45, "effective_density_of_conduction_states_at_300_K_per_cm3": 7.7e+18, "conduction_bottom_at": "Γ", "distance_to_the_next_conduction_band_eV": 0.5, "hole_mass_mₑ": 2.0, "hole_masses_by_direction_mₑ": {"in the ab plane": 1.4, "along c": 46}, "hole_density_of_states_mass_mₑ": 5.2, "effective_density_of_valence_states_at_300_K_per_cm3": 3e+20, "valence_top_at": "Γ", "distance_to_the_next_valence_band_eV": 0.0}, "ground_state": {"method": "r²SCAN+rVV10", "program": "dft", "energy_above_hull_meV_per_atom": 18, "magnetic_order": "none"}, "notes_on_the_results": {"notes": ["Two bands meet at the valence top, to within 5 meV."]}, "run_times": {"this_property": ["r²SCAN+rVV10 single point with band energies, 2 runs (12 atoms, 25 k-points): 9 s (bands at 1 k-point) and 15 s (bands at 22 k-points) on 4 vCPUs (Intel Xeon).", "r²SCAN+rVV10 single point with band energies, 5 runs (12 atoms, 25 k-points): from 5 s (bands at 69 k-points) to 38 s (bands at 320 k-points) on 16 vCPUs, summing to 1.7 min.", "BoltzTraP2, band interpolation and Boltzmann transport (12 atoms, 6 bands, 409 irreducible k-points): 8 s on 4 vCPUs (Intel Xeon).", "Together these used 29 vCPU-minutes."]}}